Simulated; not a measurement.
{"formula": "ZnS", "space_group": "P3m1", "property": "Bader charges", "method": {"name": "r²SCAN, with Bader's analysis of the density", "program": "our DFT code", "known_error": "In our tests on over 100 crystals, our DFT code's and VASP's mean charges of an element differed by 0.01 e in the median, and by about 0.3 e at most, in perchlorates, where our DFT code's match a calculation with all the electrons."}, "notes": ["A Bader charge is not an oxidation state: in a salt it's usually smaller, and in an alloy it also counts how the atoms share the space.", "Our own script averages the atoms' charges, and gives any maximum of the density on a bond between two like atoms of a non-metal or metalloid to those atoms.", "The remaining notes are on the crystal's structure and ground state.", "The gap in r²SCAN is typically 20 to 30% too narrow, by our tests."], "values": {"mean_charges_e": {"Zn": 0.97, "S": -0.97}, "mean_basin_volumes_Å3": {"Zn": 13.1, "S": 26.0}}, "structure": {"cell": {"a": 3.81, "c": 56.043}, "sites": [["Zn", "1a", 0, 0, 0], ["Zn", "1a", 0, 0, 0.1112], ["Zn", "1a", 0, 0, 0.2778], ["Zn", "1a", 0, 0, 0.389], ["Zn", "1a", 0, 0, 0.6112], ["Zn", "1a", 0, 0, 0.7778], ["Zn", "1b", "1/3", "2/3", 0.0556], ["Zn", "1b", "1/3", "2/3", 0.2222], ["Zn", "1b", "1/3", "2/3", 0.4445], ["Zn", "1b", "1/3", "2/3", 0.5557], ["Zn", "1b", "1/3", "2/3", 0.7222], ["Zn", "1b", "1/3", "2/3", 0.8889], ["Zn", "1c", "2/3", "1/3", 0.1667], ["Zn", "1c", "2/3", "1/3", 0.3334], ["Zn", "1c", "2/3", "1/3", 0.5001], ["Zn", "1c", "2/3", "1/3", 0.6667], ["Zn", "1c", "2/3", "1/3", 0.8333], ["Zn", "1c", "2/3", "1/3", 0.9445], ["S", "1a", 0, 0, 0.0696], ["S", "1a", 0, 0, 0.2361], ["S", "1a", 0, 0, 0.3473], ["S", "1a", 0, 0, 0.5696], ["S", "1a", 0, 0, 0.7361], ["S", "1a", 0, 0, 0.9584], ["S", "1b", "1/3", "2/3", 0.0139], ["S", "1b", "1/3", "2/3", 0.1806], ["S", "1b", "1/3", "2/3", 0.4028], ["S", "1b", "1/3", "2/3", 0.5141], ["S", "1b", "1/3", "2/3", 0.6806], ["S", "1b", "1/3", "2/3", 0.8472], ["S", "1c", "2/3", "1/3", 0.1251], ["S", "1c", "2/3", "1/3", 0.2917], ["S", "1c", "2/3", "1/3", 0.4584], ["S", "1c", "2/3", "1/3", 0.6251], ["S", "1c", "2/3", "1/3", 0.7917], ["S", "1c", "2/3", "1/3", 0.9029]], "relaxed_in": "r²SCAN", "starting_structure": "a calculated one from the Materials Project"}, "ground_state": {"method": "r²SCAN", "program": "our DFT code", "energy_above_hull_meV_per_atom": 0, "magnetic_order": "none"}, "run_times": {"this_property": ["Our DFT code, r²SCAN single point with Bader charges (36 atoms, 100 k-points): 27 s on 16 vCPUs (AMD EPYC)."]}}